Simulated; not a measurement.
{"formula": "LiAl(PO4)(OH)", "space_group": "P-1", "property": "relaxed structure and ground state", "method": {"name": "r²SCAN+D3", "program": "dft", "in_general": "The crystal is relaxed with density functional theory in a plane-wave PAW code, using r²SCAN+D3, with spin. That is r²SCAN, a meta-GGA functional, with the D3(BJ) correction for dispersion forces. DFT starts from a learned potential's guess (PET-MAD or PET-OMat) where that lies near the starting structure, and from the starting structure too where the guess goes far. A few collinear magnetic orders are tried wherever a moment survives, and the relaxation keeps the starting symmetry unless such an order lowers it. All this is at 0 K, for perfectly ordered crystals, without zero-point energy, spin–orbit coupling or a Hubbard U. D3 adds an attraction between pairs of atoms, whose strength goes by their elements and their numbers of neighbours. It is used with Becke–Johnson damping and without its three-body term. D4 has one, but its pair terms differ too, since they depend on charges and have other fitted numbers. In the binding between layers, chains or molecules, that difference outweighed the triples in about half of 38 crystals that we compared. For some elements the pairs' strength can change abruptly with the number of neighbours, which put steps of up to 75 meV per atom in the energies of their measured crystals as we scaled the cells. Such steps turned up with Cr, Mn, Fe, Co, Ni, Ge, Mo, Tc, Ru, Pd, In, Sn, W, Re, Tl and Pb, though seldom with some of them."}, "structure": {"cell": {"a": 5.01, "b": 5.173, "c": 7.004, "alpha": 106.56, "beta": 109.35, "gamma": 97.9}, "sites": [["Li", "2i", 0.2507, 0.6094, 0.1841], ["Al", "1a", 0, 0, 0], ["Al", "1b", 0, 0, 0.5], ["H", "2i", 0.3429, 0.0715, 0.3482], ["P", "2i", 0.3254, 0.6399, 0.7674], ["O", "2i", 0.1189, 0.671, 0.8897], ["O", "2i", 0.1403, 0.9602, 0.275], ["O", "2i", 0.2605, 0.7877, 0.6029], ["O", "2i", 0.3058, 0.3303, 0.6618], ["O", "2i", 0.3563, 0.238, 0.0703]], "relaxed_in": "r²SCAN+D3", "starting_structure": "a measured one from the Crystallography Open Database", "before_relaxation": {"space_group": "P-1", "cell": {"a": 5.032, "b": 5.188, "c": 7.019, "alpha": 106.62, "beta": 109.27, "gamma": 97.9}, "sites": [["Li", "2i", 0.2506, 0.6102, 0.1899], ["Al", "1a", 0, 0, 0], ["Al", "1b", 0, 0, 0.5], ["H", "2i", 0.312, 0.054, 0.348], ["P", "2i", 0.3261, 0.6418, 0.7665], ["O", "2i", 0.1221, 0.6753, 0.8897], ["O", "2i", 0.1361, 0.9581, 0.2735], ["O", "2i", 0.2627, 0.7903, 0.6035], ["O", "2i", 0.3018, 0.3326, 0.6592], ["O", "2i", 0.3562, 0.24, 0.0743]]}}, "values": {"volume_Å3_per_atom": 8.81, "density_g_per_cm3": 3.05, "formation_energy_eV_per_atom": -2.592, "band_gap_eV": 6.85, "least_direct_gap_eV": 6.89, "magnetic_order": "none"}, "measured": ["Measured at an unlisted temperature: a = 5.032 Å, b = 5.188 Å, c = 7.019 Å, α = 106.62°, β = 109.27° and γ = 97.90° (Groat et al., American Mineralogist 75, 992, 1990; COD 9001290). The relaxed volume is 1.0% smaller. In the measured cell, the relaxed fractional coordinates put every atom but H within 0.04 Å of its measured place, and every H within 0.17 Å. A measured place of H is often rough, above all where it was found with X-rays, which hardly see H and put it too near the atom that it is bonded to."], "notes_on_the_results": {"notes": ["Relaxed LiAl(PO₄)(OH): space group P-1, 18 atoms in the primitive cell, 8.81 Å³ per atom, 3.05 g/cm³", "Neighbours: Li has 6 O (5 at 1.96 to 2.08 and 1 at 2.79 Å) and 1 Li at 2.74 Å [3 more O at 3.22 to 3.30 Å]. Al1 and Al2 have 6 O at 1.85 to 1.92 Å [AlO₆ octahedron, angles 86 to 94°]. H has 1 O at 0.97 Å, and faces 1 O at 1.90 Å (O–H···O 160°). P has 4 O (3 at 1.53 and 1 at 1.54 Å). O1 has 1 P at 1.54 Å, 1 Al at 1.92 Å and 2 Li at 2.00 and 2.08 Å. O2 has 1 H at 0.97 Å, 2 Al at 1.90 Å and 1 Li at 1.96 Å. O3 has 1 P at 1.53 Å, 1 Al at 1.91 Å (P–O–Al 139°) and 1 Li at 2.79 Å. O4 and O5 have 1 P at 1.53 Å, 1 Al at 1.85 to 1.89 Å and 1 Li at 2.06 to 2.07 Å. The shortest Li–P distance is 2.61 Å, Li–Al 2.90 Å and Al–Al 3.50 Å.", "DFT ends in this structure both from the starting structure and from a learned potential's guess.", "Formation energy: −2.592 eV per atom, from bcc Li (space group Im-3m), fcc Al (space group Fm-3m), H₂ molecules, black P (space group Cmce; measured enthalpies usually start from red P or else from white P, which lies higher) and O₂ molecules.", "Magnetism: no moments survive from a start with parallel spins.", "Band gap (r²SCAN+D3): 6.85 eV, indirect, from a point near k = (0.33, 0.08, −0.23) to Γ. The least direct gap is 6.89 eV, at Γ. Here k is in the reciprocal axes of the conventional cell."]}, "run_times": {"this_calculation": ["r²SCAN+D3 single point, 3 runs (18 atoms): from 9 s to 25 s (both of those: 72 k-points, spin-polarised) on 16 vCPUs, summing to 45 s.", "r²SCAN+D3 relaxation, 2 runs (18 atoms, 7 steps): 8 s (72 k-points) and 8 s (45 k-points) on 16 vCPUs.", "r²SCAN+D3 single point with band energies, 2 runs (18 atoms, 72 k-points): 5 s (bands at 30 k-points) and 43 s (bands at 215 k-points) on 16 vCPUs.", "r²SCAN+D3 single point with band energies (18 atoms, 72 k-points, bands at 15 k-points): 6 s on 4 vCPUs (AMD EPYC).", "s-dftd3, D3 dispersion energies at several volumes (18 atoms): 1 s on 4 vCPUs (Intel Xeon).", "Together these used 30 vCPU-minutes."]}}